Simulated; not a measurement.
{"formula": "Ca2MnPt3Ga4", "space_group": "P-4m2", "property": "plasma frequency and Fermi velocity", "method": {"name": "r²SCAN", "program": "The DFT code and BoltzTraP2 26.3.1", "known_error": "In our tests on 28 metals, its plasma frequencies missed the measured ones by 13% in the median and were mostly too high, most of all in the magnets Fe and FeSn, at 1.7 and 2.6 times the measured."}, "notes": ["BoltzTraP2 interpolated the bands from 1720 irreducible k-points. The sums over the Fermi surface are at 300 K, without spin–orbit coupling, averaged over magnetic domains. The plasma frequency is Drude's, unscreened. All electrons are taken to have one mean free path λ, which isn't calculated. Correlations that make electrons heavier are left out.", "These are the figures of the magnetic order that is given, and can change much with that order.", "The remaining notes are on the crystal's structure and ground state.", "r²SCAN can give a metal moments that are too large, or that the real one lacks, and can choose the wrong order."], "caution": "The crystal's structure or ground state is in some doubt; see the notes after the results.", "values": {"plasma_frequency_eV": 3.43, "rms_fermi_velocity_1e5_m_per_s": 4.22, "resistivity_times_mean_free_path_1e-16_ohm_m2": 18.6, "lowest_plasma_frequency_eV": 2.38, "highest_plasma_frequency_eV": 3.85, "resistivity_times_mean_free_path_along_best_axis_1e-16_ohm_m2": 14.7, "resistivity_times_mean_free_path_along_worst_axis_1e-16_ohm_m2": 39.2}, "structure": {"cell": {"a": 4.125, "c": 11.004}, "sites": [["Ca", "2g", 0, 0.5, 0.2526], ["Mn", "1a", 0, 0, 0], ["Pt", "1b", 0.5, 0.5, 0], ["Pt", "2g", 0, 0.5, 0.6338], ["Ga", "1c", 0.5, 0.5, 0.5], ["Ga", "1d", 0, 0, 0.5], ["Ga", "2g", 0, 0.5, 0.8609]], "relaxed_in": "r²SCAN", "starting_structure": "a calculated one from the Alexandria database"}, "ground_state": {"method": "r²SCAN", "program": "dft", "energy_above_hull_meV_per_atom": 28, "magnetic_order": "antiferromagnetic"}, "notes_on_the_results": {"notes": ["The plasma frequency is 3.85 eV in the ab plane and 2.38 along c, with a root mean square of 3.43. On their own k-mesh, these sums have 0.47 states per eV and atom at the Fermi level.", "The resistivity times λ is 14.7 × 10⁻¹⁶ Ω m² in the ab plane and 39.2 along c, with a harmonic mean of 18.6.", "The remaining notes are on the crystal's structure and ground state.", "In its magnetic order, a distortion strains the crystal by up to 0.3% and shifts atoms by up to 0.01 Å, which is averaged out in the structure that is given."]}, "run_times": {"this_property": ["r²SCAN single point with band energies, 14 runs (20 atoms, 240 k-points, spin-polarised): from 67 s (bands at 46 k-points) to 5.0 min (bands at 320 k-points) on 16 vCPUs (AMD EPYC), summing to 45 min.", "BoltzTraP2, band interpolation and Boltzmann transport, 5 runs (20 atoms, 26 bands): from 5 s (46 irreducible k-points) to 21 s (1,720 irreducible k-points) on 4 vCPUs (AMD EPYC), summing to 47 s.", "Together these used 12 vCPU-hours."]}}